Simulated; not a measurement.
{"formula": "CaLa5Bi6", "space_group": "C2/m", "property": "relaxed structure and formation energy", "method": {"name": "r²SCAN+rVV10", "program": "our DFT code"}, "notes": ["A learned potential took the relaxation's first steps, and DFT finished it. No distortion of lower symmetry was looked for, except any that an order of spins or orbitals brings, so the crystal may be unstable against one.", "The hull is built from a list of measured and predicted phases of these elements, in the same method. Most of those were relaxed by a learned potential and then loosely by DFT, which in a few left the potential's cell as it was.", "Without spin–orbit coupling, which lowers free atoms of Tl, Pb, Bi and Po, the cohesive energy is too high.", "The states at the Fermi level are averaged over about 0.1 eV.", "A label such as La1 counts that element's sites, in the structure's order.", "The formation energy is relative to fcc Ca, double hcp La and rhombohedral Bi.", "Our list of phases has no other structure of this formula, so none was compared."], "values": {"formation_energy_eV_per_atom": -1.209, "energy_above_hull_meV_per_atom": 35, "cohesive_energy_eV_per_atom": 4.43, "band_gap_eV": 0.0, "states_at_fermi_level_per_eV_per_atom": 0.38, "unenhanced_sommerfeld_coefficient_mJ_per_K2_per_mol_of_atoms": 0.89, "density_g_per_cm3": 7.63, "volume_Å3_per_atom": 36.05, "magnetic_order": "none", "formation_energy_with_spin_orbit_eV_per_atom": -1.224, "band_gap_with_spin_orbit_eV": 0.0, "states_at_fermi_level_with_spin_orbit_per_eV_per_atom": 0.31, "dimensions_of_bonding": 3, "is_polar": false, "nearest_neighbours_Å": {"Ca–Bi": 3.3, "La–Bi": 3.3}, "neighbours": {"Ca": "6 Bi (4 at 3.30 and 2 at 3.31 Å) [octahedron]", "La1": "6 Bi (2 at 3.30 and 4 at 3.31 Å) [octahedron]", "La2": "6 Bi at 3.30 Å [octahedron]", "La3": "6 Bi (2 at 3.30 and 4 at 3.31 Å) [octahedron]", "Bi1": "5 La at 3.30 Å and 1 Ca at 3.31 Å", "Bi2": "5 La (2 at 3.30 and 3 at 3.31 Å) and 1 Ca at 3.30 Å"}, "lowest_mixture_of_other_formulas": [{"formula": "LaBi", "space_group": "Fm-3m", "share_of_atoms": 0.818, "formation_energy_eV_per_atom": -1.305, "structure_is_from": "the Materials Project"}, {"formula": "Ca11Bi10", "space_group": "I4/mmm", "share_of_atoms": 0.159, "formation_energy_eV_per_atom": -0.98, "structure_is_from": "the Materials Project"}, {"formula": "LaBi2", "space_group": "C2/m", "share_of_atoms": 0.023, "formation_energy_eV_per_atom": -0.887, "structure_is_from": "our own calculations"}], "energy_above_that_mixture_meV_per_atom": 35}, "structure": {"cell": {"a": 8.091, "b": 14.012, "c": 8.098, "beta": 109.52}, "sites": [["Ca", "2a", 0, 0, 0], ["La", "2d", 0, 0.5, 0.5], ["La", "4g", 0, 0.3333, 0], ["La", "4h", 0, 0.1666, 0.5], ["Bi", "4i", 0.25, 0, 0.7499], ["Bi", "8j", 0.2502, 0.3333, 0.7511]], "relaxed_in": "r²SCAN+rVV10", "before_relaxation": {"source": "a calculated one from the Alexandria database", "space_group": "C2/m", "cell": {"a": 8.142, "b": 14.113, "c": 8.135, "beta": 109.51}, "sites": [["Ca", "2a", 0, 0, 0], ["La", "2d", 0, 0.5, 0.5], ["La", "4g", 0, 0.3332, 0], ["La", "4h", 0, 0.1664, 0.5], ["Bi", "4i", 0.2506, 0, 0.7496], ["Bi", "8j", 0.2498, 0.333, 0.7507]]}}, "notes_on_the_results": {"notes": ["The values with spin–orbit coupling rest on a further run, with no atom moved. All the others leave it out. In our tests on six compounds, our DFT code and VASP differed by 0.01 eV per atom on average in the coupling's effect on the formation energy. The coupling's change in the states at the Fermi level is only rough, above all near a band's edge, since its tetrahedra aren't corrected for the bands' curvature.", "No lower state came from starting with parallel spins."], "on_the_method": {"known_error": "On compounds with a large volume per atom in our tests, it missed measured formation enthalpies by 0.06 eV per atom and volumes by 1.7% on average. Its competing phases and elements may have used any of our builds. Put on one zero, their energies agreed within 0.13 meV per atom in nine of ten, but about one magnetic run in fifty ended in another state."}}, "run_times": {"relaxation_and_ground_state": ["The learned potential PET-MAD, first guess at the structure, which DFT may not use (12 atoms): 13 s on 4 vCPUs (Intel Xeon).", "Our DFT code, r²SCAN+rVV10 single point (12 atoms, 3×3×3 k-mesh, spin-polarised): 34 s on 4 vCPUs (Intel Xeon).", "Our DFT code, r²SCAN+rVV10 single point, 3 runs (12 atoms, 100 k-points, light settings): from 17 s to 22 s (spin-polarised) on 16 vCPUs (Intel Xeon), summing to 58 s.", "Our DFT code, r²SCAN+rVV10 relaxation, 2 runs (12 atoms): 30 s (6×6×6 k-mesh, 3 steps) and 31 s (100 k-points, 5 steps) on 16 vCPUs (Intel Xeon).", "Our DFT code, r²SCAN+rVV10 single point with band energies (12 atoms, 96 k-points, bands at 150 k-points): 50 s on 16 vCPUs (Intel Xeon).", "Our DFT code, r²SCAN+rVV10 single point with density of states (12 atoms, 36 k-points, 288-point k-mesh for the density of states): 23 s on 16 vCPUs (Intel Xeon).", "Our DFT code, r²SCAN+rVV10+SOC single point with density of states (12 atoms, 36 k-points, 288-point k-mesh for the density of states): 1.9 min on 16 vCPUs (Intel Xeon).", "Together these used 86 vCPU-minutes."]}}